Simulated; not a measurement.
{"formula": "Ba2Gd2O5", "space_group": "P4mm", "property": "Raman spectrum", "method": {"name": "harmonic modes at Γ, from force constants by displacements in r²SCAN, and Born charges and Raman tensors by perturbation theory in PBEsol, with Placzek's formula for a powder's areas at 532 nm and 300 K, off resonance", "program": "The DFT code, with our own scripts for the modes, their symmetries and their areas", "known_error": "In our tests on 11 magnets with a gap, ten of them with a U, half of 62 measured Raman lines were met within 1.2%, and nine in ten within 3.8%."}, "notes": ["Strongest means of largest area. Widths aren't calculated, and a narrow line may stand taller.", "At third order the DFT code takes a magnet only in a GGA without a U, whose gap is usually far too narrow, and the response may then be several times too large. So the lines' areas, the permittivity and any longitudinal frequency are unsettled, and nothing that rests on them counts as a value.", "Only a few kinds of bond are examined in naming a mode's motion, so it may also stretch others.", "Scattering by magnons is left out.", "The remaining notes are on the crystal's structure and ground state.", "The gap in r²SCAN is typically 20 to 30% too narrow, by our tests.", "r²SCAN can choose the wrong magnetic order, or give one to a crystal that really has none."], "caution": "Some of these results are doubtful; see the notes after them.", "values": {"lines_allowed_by_symmetry": 16, "strongest_line_cm-1": null, "strongest_line_percent_of_area": null, "strongest_line_efficiency_1e-9_per_cm_per_sr": null, "total_efficiency_1e-9_per_cm_per_sr": null, "lines": [{"frequency_cm-1": 28, "symmetry": "E", "area_percent_of_strongest": null, "kinetic_energy_and_motion": "Ba 71%"}, {"frequency_cm-1": 32, "symmetry": "B1", "area_percent_of_strongest": null, "kinetic_energy_and_motion": "O 100%"}, {"frequency_cm-1": 74, "symmetry": "E", "area_percent_of_strongest": null, "kinetic_energy_and_motion": "Gd 48%, O 35%, Ba 17%"}, {"frequency_cm-1": 91, "symmetry": "A1", "area_percent_of_strongest": null, "kinetic_energy_and_motion": "Ba 74%, Gd 17%"}, {"frequency_cm-1": 114, "symmetry": "E", "area_percent_of_strongest": null, "kinetic_energy_and_motion": "Ba 56%, Gd 39%"}, {"frequency_cm-1": 117, "symmetry": "A1", "area_percent_of_strongest": null, "kinetic_energy_and_motion": "Ba 65%, Gd 30%"}, {"frequency_cm-1": 146, "symmetry": "E", "area_percent_of_strongest": null, "kinetic_energy_and_motion": "O 95%"}, {"frequency_cm-1": 170, "symmetry": "A1", "area_percent_of_strongest": null, "kinetic_energy_and_motion": "Gd 74%"}, {"frequency_cm-1": 175, "symmetry": "E", "area_percent_of_strongest": null, "kinetic_energy_and_motion": "O 56%, Gd 32%"}, {"frequency_cm-1": 191, "symmetry": "A1", "area_percent_of_strongest": null, "kinetic_energy_and_motion": "O 76%, Gd 19%"}, {"frequency_cm-1": 217, "symmetry": "B1", "area_percent_of_strongest": null, "kinetic_energy_and_motion": "O 100%"}, {"frequency_cm-1": 259, "symmetry": "E", "area_percent_of_strongest": null, "kinetic_energy_and_motion": "O 88%"}, {"frequency_cm-1": 369, "symmetry": "A1", "area_percent_of_strongest": null, "kinetic_energy_and_motion": "O 87%"}, {"frequency_cm-1": 375, "symmetry": "E", "area_percent_of_strongest": null, "kinetic_energy_and_motion": "O 99%; stretches Gd–O"}, {"frequency_cm-1": 467, "symmetry": "E", "area_percent_of_strongest": null, "kinetic_energy_and_motion": "O 95%; stretches Gd–O"}, {"frequency_cm-1": 640, "symmetry": "A1", "area_percent_of_strongest": null, "kinetic_energy_and_motion": "O 97%; stretches Gd–O"}], "optical_modes_by_where_symmetry_allows_them": {"Raman": "2B1", "Raman and infrared": "6A1 + 8E"}, "mean_electronic_permittivity_in_PBEsol": null}, "structure": {"cell": {"a": 4.452, "c": 8.591}, "sites": [["Ba", "1a", 0, 0, 0], ["Ba", "1a", 0, 0, 0.4594], ["Gd", "1b", 0.5, 0.5, 0.1974], ["Gd", "1b", 0.5, 0.5, 0.6958], ["O", "1b", 0.5, 0.5, 0.9467], ["O", "2c", 0.5, 0, 0.2131], ["O", "2c", 0.5, 0, 0.6284]], "relaxed_in": "r²SCAN", "starting_structure": "a calculated one from the Alexandria database"}, "ground_state": {"method": "r²SCAN", "program": "dft", "energy_above_hull_meV_per_atom": 105, "magnetic_order": "antiferromagnetic"}, "notes_on_the_results": {"notes": ["Its lines under 50 cm⁻¹ aren't counted among the strongest, in the shares or in the efficiencies. They lie close to the laser's own line, and their areas go nearly as the inverse square of an unsure frequency. As calculated, and in percent of the strongest line above 50 cm⁻¹, those areas are 144 at 28 and 1068 at 32 cm⁻¹.", "By the unsettled areas, the line of largest area above 50 cm⁻¹, at 375 cm⁻¹ and of symmetry E, has an efficiency of 97.6 × 10⁻⁹ per cm and steradian, and 19% of the area of all the transverse lines above 50 cm⁻¹. Together, they have 523 × 10⁻⁹ per cm and steradian.", "The line at 369 cm⁻¹ is 100% as strong as the strongest, so a small error could make them change places.", "For the three strongest lines above 50 cm⁻¹ by the unsettled areas, the sites with at least 15% of the kinetic energy are: O3 (98%) in the E line at 375 cm⁻¹; O3 (69%) and O2 (18%) in the A1 line at 369 cm⁻¹; Ba1 (74%) in the A1 line at 91 cm⁻¹. An element's sites are numbered in the structure's order.", "With a least direct gap of only 2.23 eV in PBEsol, the Raman strengths are rough, and in our test a gap of 1.2 eV gave ZnO the wrong strongest line. They grow fast as a gap narrows, so any error in the gap shows in them, and a laser of 2.33 eV that is near the real gap, or above it, gives other strengths, by resonance.", "Polar modes are given at their transverse frequencies, with only the Raman area that is scattered within about 15 cm⁻¹ of those. Their longitudinal and oblique waves scatter at other frequencies, up to 691 cm⁻¹, and are left out of the lines, the total and the shares.", "Its harmonic spectrum, by frozen waves, has a mode of 107i cm⁻¹ at R, so the crystal may distort at 0 K, and all of this is for the undistorted structure.", "The remaining notes are on the crystal's structure and ground state.", "Another structure of this formula, one built by analogy in space group Pbam, lies 55 meV per atom below the crystal."]}, "run_times": {"this_property": ["r²SCAN finite-difference Γ-point phonons with their ground state (18 atoms, 54 k-points, spin-polarised): 8.2 min on 16 vCPUs (AMD EPYC).", "PBEsol single point, 3 runs (18 atoms, spin-polarised): from 18 s (36 k-points) to 29 s (108 k-points) on 4 vCPUs (Intel Xeon), summing to 67 s.", "PBEsol DFPT Raman tensors and χ⁽²⁾ with their ground state (18 atoms, 48 k-points, 144-point k-mesh for the field's response in a reduced basis, spin-polarised): 8.3 min on 16 vCPUs (AMD EPYC).", "PBEsol DFPT permittivity and Born charges with their ground state (18 atoms, 54 k-points, further k-points of its own for the field's response, spin-polarised): 25 s on 16 vCPUs (AMD EPYC).", "PBEsol single point with band energies (18 atoms, 108 k-points, bands at 42 k-points, spin-polarised): 12 s on 16 vCPUs (AMD EPYC).", "PBEsol single point with band energies, 5 runs (18 atoms, 108 k-points, spin-polarised): from 31 s (bands at 4 k-points) to 36 s (bands at 6 k-points) on 4 vCPUs (Intel Xeon), summing to 2.8 min.", "Together these used 4.8 vCPU-hours."]}}